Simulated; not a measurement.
{"formula": "VF2", "space_group": "P4_2/mnm", "property": "Bader charges", "method": {"name": "r²SCAN+U (U = 1 eV on V), with Bader's analysis of the density", "program": "our DFT code", "known_error": "In our tests on over 100 crystals, our DFT code's and VASP's mean charges of an element differed by 0.01 e in the median, and by about 0.3 e at most, in perchlorates, where our DFT code's match a calculation with all the electrons."}, "notes": ["A Bader charge is not an oxidation state: in a salt it's usually smaller, and in an alloy it also counts how the atoms share the space.", "Our own script averages the atoms' charges, and gives any maximum of the density on a bond between two like atoms of a non-metal or metalloid to those atoms.", "The remaining notes are on the crystal's structure and ground state.", "In our tests on five chlorides and bromides, the gap in r²SCAN with a U was up to 1.5 eV too narrow. We have tested no fluoride, whose gap may be several eV too narrow.", "r²SCAN+U can choose the wrong magnetic order, or give one to a crystal that really has none."], "values": {"mean_charges_e": {"V": 1.63, "F": -0.82}, "mean_basin_volumes_Å3": {"V": 10.5, "F": 13.5}}, "structure": {"cell": {"a": 4.825, "c": 3.224}, "sites": [["V", "2a", 0, 0, 0], ["F", "4f", 0.3043, 0.3043, 0]], "relaxed_in": "r²SCAN+U (U = 1 eV on V)", "starting_structure": "a measured one from the Crystallography Open Database"}, "ground_state": {"method": "r²SCAN+U", "program": "our DFT code", "energy_above_hull_meV_per_atom": 0, "magnetic_order": "antiferromagnetic"}, "run_times": {"this_property": ["Our DFT code, r²SCAN+U single point with Bader charges (12 atoms, 256 k-points, spin-polarised): 20 s on 16 vCPUs (AMD EPYC)."]}}